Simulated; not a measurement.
{"formula": "InAlP2", "space_group": "P-4m2", "property": "a dopant's or impurity's charge states, levels and formation energy", "of": {"defect": "Zn on Al's site"}, "series": ["Guests on Al's site in InAlP2 (P-4m2)", "Zn on Al's site in different crystals"], "results": {"r²SCAN": {"method": {"name": "r²SCAN supercell at one k-point, searched from several starting structures in PBEsol, corrected for its size, and set against HSE06's band edges, with the energies of the states that are stable or nearly so from a larger supercell of 96 atoms", "program": "VASP 6.6.1 for the supercells and the alignment of the band edges, and our DFT code for the host's permittivities, gap in HSE06 and competing phases, with our own scripts for the search, the relaxations and the size correction", "known_error": "As it's run here, 23 levels of single acceptors were 0.20 eV from measured ones on average, or 48% of their mean depth, and mostly too deep. It gave no value for 1 more, which may be the harder ones. The tests of the method as it's run here weren't blind: the calculation, and our rules for which values count, were refined after results on those cases had been seen, though nothing was fitted to them. With earlier builds and no larger supercell, a blind test missed our pass mark on 15 acceptors, whose depths were 0.20 eV from measured ones on average (75% of the mean depth), and mostly too large. Formation energies were checked only for 8 interstitial 3d metals in Si, and were 0.43 eV (16%) from measured ones on average, and mostly too low.", "formation_energies": "They are VASP's, all lowered by 0.01 eV, which is our DFT code's difference from it on single points at a charge of −1, each with its own elements. That is because VASP's PAW files here are lighter."}, "values": {"host_band_gap_in_HSE06_eV": 2.27, "stable_charges": [0, -1], "transition_levels": [{"charges": "0/-1", "above_valence_band_eV": 0.1, "below_conduction_band_eV": 2.16, "kind": "probably a shallow acceptor"}], "formation_energy_with_fermi_level_at_valence_band_top_eV": {"0": 1.0, "-1": 1.11}, "formation_energy_with_fermi_level_in_mid_gap_eV": -0.03, "growth_for_these_energies": {"favours_the_defect": "most", "chemical_potentials_from_elements_at_0_K_eV": {"Zn": -0.2, "Al": -1.1}, "in_equilibrium_with": ["the phases into which the crystal would decompose, in its place", "solid Zn₃P₂ from the Materials Project", "solid ZnP₂ from the Materials Project", "solid AlP from the Materials Project"]}, "unpaired_electrons": {"0": 1, "-1": 0}}, "bader_charges": {"method": "Bader's partition of r²SCAN's density in our DFT code, on VASP's structures and spins, in units of e. They are usually much smaller than formal charges.", "by_the_cell's_charge": {"0": {"guest": 0.69, "atom_that_it_replaces": 2.2, "nearest_neighbours": [{"element": "P", "count": 4, "mean_charge": -1.24, "in_the_perfect_crystal": -1.59}]}, "−1": {"guest": 0.69, "atom_that_it_replaces": 2.2, "nearest_neighbours": [{"element": "P", "count": 4, "mean_charge": -1.3, "in_the_perfect_crystal": -1.59}]}}}, "second_code": {"method": "Our DFT code repeated the stable states in r²SCAN as single points on VASP's structures and spins, with its own PAW files and its own energies of the elements. It then searched each for a lower electronic state, with the spin free and the atoms held. The structures, the band edges, any change in a larger supercell and any hydrogen-like estimate are taken from the first calculation, so those aren't checked.", "levels_above_valence_band": {"(0/−1)": {"VASP_eV": 0.1, "dft_eV": 0.1, "difference_as_percent_of_the_gap": -0.1}}, "formation_energy_from_the_elements_in_mid_gap": {"VASP_eV": 0.89, "dft_eV": 0.87, "difference_as_percent": -1.7}, "search_by_charge": {"0": "It found no state more than 0.05 eV lower.", "−1": "It found no state more than 0.05 eV lower."}}}, "HSE06": {"method": {"name": "HSE06 supercell at one k-point, with the atoms relaxed from where r²SCAN left them after a search in PBEsol, and corrected for its size, with r²SCAN's changes of energy in a larger supercell of 96 atoms", "program": "Our DFT code, after the semilocal runs in VASP 6.6.1, with our own scripts for the search, the relaxations and the size correction", "known_error": "As it's run here, 22 levels of single acceptors were 0.12 eV from measured ones on average, or 29% of their mean depth. It gave no value for 2 more, which may be the harder ones. The tests of the method as it's run here weren't blind: the calculation, and our rules for which values count, were refined after results on those cases had been seen, though nothing was fitted to them."}, "values": {"host_band_gap_eV": 2.27, "stable_charges": [0, -1], "transition_levels": [{"charges": "0/-1", "below_conduction_band_eV": 2.07, "doubt": "Its hole may be widely spread, which in so small a cell makes it too deep"}]}}, "DD-RSH-CAM": {"method": {"name": "DD-RSH-CAM supercell at one k-point, with the atoms relaxed from where r²SCAN left them after a search in PBEsol, and corrected for its size, with r²SCAN's changes of energy in a larger supercell of 96 atoms", "program": "Our DFT code, after the semilocal runs in VASP 6.6.1, with our own scripts for the search, the relaxations and the size correction", "known_error": "As it's run here, 20 levels of single acceptors were 0.53 eV from measured ones on average, or 122% of their mean depth, and mostly too deep. We count that as a miss. It gave no value for 4 more, which may be the harder ones. The tests of the method as it's run here weren't blind: the calculation, and our rules for which values count, were refined after results on those cases had been seen, though nothing was fitted to them."}, "values": {"host_band_gap_eV": 2.38, "stable_charges": [0, -1], "transition_levels": [{"charges": "0/-1", "above_valence_band_eV": 0.29, "below_conduction_band_eV": 2.08, "doubt": "Its hole may be widely spread, which in so small a cell makes it too deep"}]}}}, "formation_energy_from_the_elements_in_mid_gap": {"about": "The guest comes from its element at 0 K, and any atom that it replaces returns to its own, so no compound limits their chemical potentials. The Fermi level is in the middle of HSE06's gap, and each method has its own lowest charge there. The elements have r²SCAN's structures and magnetic orders in each method, but for weak moments and moves worth under 0.05 eV, and any change that r²SCAN found in a larger supercell is added in each. Unless it's noted otherwise, the r²SCAN and rev-vdW-DF2 values are VASP's, shifted by our DFT code's difference from it on single points in r²SCAN. The HSE06 value comes from the same code and supercells as its levels, with no dispersion forces. The rev-vdW-DF2 value comes from single points in VASP on r²SCAN's structures and spins, at each charge within 0.5 eV of the lowest in r²SCAN. HSE06's and rev-vdW-DF2's formation energies haven't been checked against measurements.", "r²SCAN": {"program": "VASP, shifted towards our DFT code", "charge": -1, "energy_eV": 0.87}, "HSE06": {"program": "our DFT code", "charge": -1, "energy_eV": 0.86, "by_charge_with_fermi_level_at_valence_band_top_eV": {"0": 1.8, "−1": 2.0}}, "rev-vdW-DF2": {"program": "VASP, shifted towards our DFT code", "charge": -1, "energy_eV": 0.82}, "agreement": {"on_the_sign": "they agree", "spread_eV": 0.05, "spread_as_percent_of_the_mean_size": 6}}, "explaining_quantities": {"about": "These are for the first supercell, and the charges that came out stable, except those whose energy is only an estimate. Each functional relaxes from the last one's structure, and stops once it's predicted to gain under 8 meV more (16 in r²SCAN, after its first step), so distances may be a few hundredths of an Å off its own minimum, or still the last one's. One k-point can split bonds that should be equal, by as much as 6% for a soft centre in a narrow gap, and so a splitting of that size doesn't show a real distortion. A guest's move off its site may be false too. Orbitals are Kohn–Sham ones at the supercell's one k-point, which misses the band edges, and count from that functional's own valence-band top with no correction for the cell's charge, so they aren't transition levels. The nearest atoms needn't all be bonded.", "host_band_edges_on_r²SCAN's_structure_with_the_mean_potentials_aligned": {"r²SCAN": {"valence_band_top_eV": 0.0, "conduction_band_bottom_eV": 1.92}, "HSE06": {"valence_band_top_eV": -0.27, "conduction_band_bottom_eV": 2.0}}, "host_static_permittivity_in_r²SCAN_principal_values": [10.9, 10.9, 11.0], "r²SCAN": {"moments_and_shares": "within VASP's atomic spheres", "nearest_atoms_of_the_replaced_atom_Å": {"P": [2.39, 2.39, 2.39, 2.39]}, "by_charge": {"0": {"no_atom_moved_in_this_functional": true, "nearest_atoms_Å": {"P": [2.36, 2.36, 2.39, 2.4]}, "guest_off_its_site_Å": 0.02, "largest_move_of_a_host_atom_Å": 0.04, "the_cell's_moment_μB": 1, "moment_on_the_guest_μB": 0.02, "highest_filled_orbital": {"eV": -0.33, "percent_on_the_guest": 3}, "lowest_empty_orbital": {"eV": -0.15, "percent_on_the_guest": 4}}, "-1": {"no_atom_moved_in_this_functional": true, "nearest_atoms_Å": {"P": [2.37, 2.38, 2.38, 2.38]}, "guest_off_its_site_Å": 0.01, "largest_move_of_a_host_atom_Å": 0.04, "the_cell's_moment_μB": 0, "highest_filled_orbital": {"percent_on_the_guest": 5}, "lowest_empty_orbital": {"eV": 2.23, "percent_on_the_guest": 2}}}}, "HSE06": {"moments_and_shares": "Hirshfeld's and Voronoi's, in our DFT code", "nearest_atoms_of_the_replaced_atom_Å": {"P": [2.39, 2.39, 2.39, 2.39]}, "by_charge": {"0": {"nearest_atoms_Å": {"P": [2.38, 2.39, 2.42, 2.43]}, "guest_off_its_site_Å": 0.02, "largest_move_of_a_host_atom_Å": 0.04, "the_cell's_moment_μB": 1, "moment_on_the_guest_μB": 0.03, "highest_filled_orbital": {"eV": -0.36, "percent_on_the_guest": 2}, "lowest_empty_orbital": {"eV": 0.09, "percent_on_the_guest": 3}}, "-1": {"nearest_atoms_Å": {"P": [2.4, 2.41, 2.41, 2.41]}, "guest_off_its_site_Å": 0.01, "largest_move_of_a_host_atom_Å": 0.03, "the_cell's_moment_μB": 0, "highest_filled_orbital": {"eV": -0.24, "percent_on_the_guest": 3}, "lowest_empty_orbital": {"eV": 2.62, "percent_on_the_guest": 1}}}}, "DD-RSH-CAM": {"moments_and_shares": "Hirshfeld's and Voronoi's, in our DFT code", "nearest_atoms_of_the_replaced_atom_Å": {"P": [2.39, 2.39, 2.39, 2.39]}, "by_charge": {"0": {"nearest_atoms_Å": {"P": [2.4, 2.4, 2.43, 2.44]}, "guest_off_its_site_Å": 0.02, "largest_move_of_a_host_atom_Å": 0.04, "the_cell's_moment_μB": 1, "moment_on_the_guest_μB": 0.03, "highest_filled_orbital": {"eV": -0.36, "percent_on_the_guest": 0}, "lowest_empty_orbital": {"eV": 0.28, "percent_on_the_guest": 3}}, "-1": {"nearest_atoms_Å": {"P": [2.41, 2.42, 2.42, 2.42]}, "guest_off_its_site_Å": 0.01, "largest_move_of_a_host_atom_Å": 0.03, "the_cell's_moment_μB": 0, "highest_filled_orbital": {"eV": -0.24, "percent_on_the_guest": 3}, "lowest_empty_orbital": {"eV": 2.73, "percent_on_the_guest": 1}}}}}, "structure": {"host": {"relaxed_in": "r²SCAN", "relaxed_by": "our DFT code", "cell": {"a": 4.016, "c": 5.694}, "sites": [["In", "1a", 0, 0, 0], ["Al", "1c", 0.5, 0.5, 0.5], ["P", "2g", 0, 0.5, 0.2724]], "starting_structure": "a calculated one, made by putting other elements into a structure from the Materials Project or the Crystallography Open Database and relaxing it with the learned potential PET-OMat"}, "defect_in_r²SCAN": {"supercell_vectors_Å": [[-4.016, -8.033, -5.694], [4.016, -8.033, 5.694], [-8.033, 4.016, 5.694]], "the_16_nearest_atoms_from_the_guest_by_charge_Å": {"0": [["P", 2.01, -0.01, -1.24], ["P", -2.01, 0.0, -1.24], ["P", -0.01, 2.0, 1.31], ["P", -0.01, -2.01, 1.31], ["In", 2.01, 1.97, -2.82], ["In", 2.02, -1.98, -2.82], ["Al", 0.0, 4.0, 0.03], ["In", -2.03, 1.98, -2.83], ["Al", 0.0, -4.01, 0.02], ["In", -2.03, -1.98, -2.83], ["In", 1.98, 2.02, 2.84], ["In", 1.98, -2.02, 2.84], ["Al", 4.01, 0.0, 0.01], ["In", -1.99, 2.01, 2.85], ["In", -1.99, -2.01, 2.85], ["Al", -4.03, 0.0, 0.0]], "-1": [["P", 0.01, -2.0, 1.28], ["P", 0.0, 2.01, 1.27], ["P", -2.01, 0.01, -1.28], ["P", 2.01, 0.01, -1.28], ["In", -1.97, -2.0, 2.83], ["Al", 0.0, -4.0, 0.02], ["In", -2.02, -1.97, -2.83], ["In", 1.98, -2.01, 2.83], ["In", -1.98, 2.03, 2.82], ["In", 2.02, 1.99, -2.83], ["In", 1.98, 2.04, 2.83], ["In", 2.03, -1.97, -2.84], ["Al", -4.01, 0.01, -0.03], ["In", -2.02, 1.99, -2.83], ["Al", -0.01, 4.01, 0.02], ["Al", 4.02, 0.01, -0.02]]}}}, "notes": {"on all the methods": ["Charges from +1 to −1 were calculated, in a supercell of 48 atoms whose images lie 10.6 Å apart. There, at one mean-value k-point, away from Γ, VASP relaxed 18 defect structures with PBEsol, and then, with r²SCAN, the best at each charge that the defect held. A relaxation stops, often at its first step in the second functional, once it is predicted to gain under 4 meV more in the first or 8 meV in the second (16 after its first step), and that gain is counted. One that runs out of steps may have up to 50 meV left. The size correction (after Kumagai and Oba) uses a static permittivity of 10.9 to 11.0 by axis. Of the structures in PBEsol, 8 began from random distortions, at charges of 0 and −1. Where PBEsol left other forms near the best there, the lowest few were relaxed in r²SCAN too. That stage found no clearly lower state that is counted.", "Only the nearest neighbours are listed, so longer bonds may be left out.", "Every value leaves out spin–orbit coupling, which in r²SCAN narrows the host's gap by 0.05 eV (3%).", "The host was relaxed with its symmetry kept. On a coarser k-mesh that both codes took, VASP's gap with the supercell's PAW files differs from our DFT code's in HSE06 by +0.003 eV (+0.1%), and in DD-RSH-CAM by +0.011 eV (+0.5%).", "DD-RSH-CAM's share of exact exchange comes from the electronic permittivity in r²SCAN, and wasn't made self-consistent. Fitted to the screening in the random-phase approximation on r²SCAN's bands, its inverse range is 1.22 Å⁻¹.", "The search can still miss a lower structure. In 91 settled defects of a random sample, twelve further random starting structures at each charge that they held lowered the least energy at some Fermi level by over 0.1 eV in 11, in r²SCAN's first supercell. The median of those falls was 0.4 eV (17% of the gap), and the largest 1.9 eV. Counting unstable charges too, 27 of 424 states fell by over 0.1 eV. This record's values include no such further random structures.", "To scale any error here, 0.1 eV is 4.4% of this crystal's gap in HSE06. The tests and other runs of ours that the methods' notes cite mostly used earlier builds of the programs."], "on r²SCAN": ["Aligned by the mean electrostatic potential, HSE06's valence-band top lies 0.27 eV below r²SCAN's, and its conduction-band bottom 0.08 eV above r²SCAN's, whose gap is 1.92 eV with the supercell's settings. Unless it is said below, a deep level stays put while those edges move, so its depth changes by that edge's shift.", "With r²SCAN, VASP also relaxed the states that are stable or nearly so in a larger supercell, of 96 atoms whose images lie 13.9 Å apart, and corrected them likewise. That changed their energies by −0.18 eV at 0 and −0.03 eV at −1. The results include those changes, while the structures are the first cell's. Any other charge takes the change of the nearest one that was repeated. Counting from the valence-band top, the first cell alone gave (0/−1) shallow, about 0.057 eV from the valence-band top by a hydrogen-like model.", "At a charge of 0 the hole has a wide orbital made of the band's own states, so that hole's energy is counted from the valence-band top, and moves with it from r²SCAN to HSE06.", "At a charge of −1, it has 4 P at 2.38 Å, where Al had 4 P at 2.39 Å. At a charge of 0, with one unpaired electron and 62% of the atoms' spin on eight P, it has 4 P at 2.36 to 2.40 Å, where Al had 4 P at 2.39 Å.", "These energies put the crystal 14 meV per atom above its competing phases of other formulas, which is within the functional's error, so it is taken as level with them, which narrows the chemical potentials' range or fixes them.", "With the Fermi level at the valence-band top, the formation energy is 1.41 eV at a charge of +1. By these runs that charge is never stable, and in a larger cell the defect may not keep it.", "With the Fermi level less than 1.16 eV below the conduction-band bottom its energy is below zero, so it would form until it had pushed the Fermi level back.", "The level (0/−1) is probably shallow, since nearly all of its depth is the correction for the cell's size.", "The chemical potentials rest on energies at 0 K in r²SCAN, by our DFT code, of the elements, the host and any competing phases, each relaxed within its symmetry and searched for lower magnetic states in small cells. Those phases were picked from lists of known and predicted crystals by earlier calculations and learned potentials' estimates, so one may have been missed. Unmeasured cells that seem to be only the host with a little of the guest weren't counted."], "on HSE06": ["Our DFT code then relaxed the perfect cell and four of the defect's structures in HSE06, on the same lattice. The perfect cell's atoms hardly moved. The valence-band top and the gap of 2.27 eV are HSE06's by our DFT code for the crystal's own cell, whose atoms were relaxed likewise, but on a k-mesh and with its symmetry kept. That hardly changed the gap.", "A carrier is widely spread in the hybrid. In so small a cell such a hole's exchange with itself and the size correction tend to make its level too deep, and it may really be shallow.", "At each structure's end our DFT code searched for a lower electronic state, with the net spin free. The atoms were held in that search, so it can miss a state that is lower only once they have moved. At a charge of +1 the state that counts is that search's, with opposed moments and no net spin, and lies 0.05 eV below the state with no net spin from which the search began, which is part of its gain on relaxing.", "With r²SCAN, VASP also relaxed the states that are stable or nearly so in a larger supercell, of 96 atoms whose images lie 13.9 Å apart, and corrected them likewise. That changed their energies by −0.18 eV at 0 and −0.03 eV at −1. HSE06 wasn't run in that cell, and its energies at those charges are given the same changes. Any other charge takes the change of the nearest one that was repeated.", "As the Fermi level rises through the gap, the defect's charge goes from 0 to −1. (0/−1) lies 0.19 eV above the valence-band top and 2.07 eV below the conduction-band bottom. No positive state was found to be stable in the gap (though the crossing (+1/0) lies only 0.30 eV inside the valence band).", "Counting from the valence-band top, the study from r²SCAN's energies, in the same gap, has (0/−1) at 0.10 eV.", "At a charge of −1, it has 4 P at 2.41 Å, where Al had 4 P at 2.39 Å. At a charge of 0, with one unpaired electron and 57% of the atoms' spin on six P, it has 4 P at 2.38 to 2.43 Å, where Al had 4 P at 2.39 Å.", "The defect's own relaxation in HSE06 gained 0.07 eV at +1, 0.02 eV at 0 and 0.02 eV at −1. At a charge of 0 a carrier has a wide orbital, which in so small a cell gains up to 0.12 eV too much by exchange with itself, so it may be bound that much less.", "The following capture's numbers are only for information, and aren't settled, since a carrier has a wide orbital, which so small a cell confines. At a charge of 0 the defect can capture an electron from the conduction-band bottom, which frees 2.07 eV. The atoms then move, by 0.9 amu^½ Å in mass-weighted distance, and give 0.12 eV to phonons, so the emission peaks at 1.95 eV. Of that relaxation, 0.05 eV is the correction for the cell's size, mostly for the ions' polarisation beyond it. The motion and its forces are only those within the cell. They relax too little within the cell for the phonons' energy to be told from noise, but by a classical estimate the band is 0.19 eV wide at half its height at 300 K. As it came, that energy is 37 meV, for a Huang–Rhys factor of 3.3, which is only for information. The two states' parabolas cross 7.8 eV up, which is the classical barrier to capture without light. Any error in HSE06's gap passes into these energies."], "on DD-RSH-CAM": ["Our DFT code then relaxed the perfect cell and four of the defect's structures in DD-RSH-CAM, on the same lattice. The perfect cell's atoms moved by up to 0.01 Å, which gained 0.00 eV, and the defect's structures were given the same moves beforehand. The valence-band top and the gap of 2.38 eV are DD-RSH-CAM's by our DFT code for the crystal's own cell, whose atoms were relaxed likewise, but on a k-mesh and with its symmetry kept. That hardly changed the gap. DD-RSH-CAM's share of exact exchange falls from 100% at short range to 12% at long range, which is the inverse of the crystal's electronic permittivity, and is half way between at 0.4 Å.", "A carrier that is widely spread in r²SCAN isn't shown to be localised in the hybrid. In so small a cell such a hole's exchange with itself and the size correction tend to make its level too deep, and it may really be shallow.", "At each structure's end our DFT code searched for a lower electronic state, with the net spin free. The atoms were held in that search, so it can miss a state that is lower only once they have moved. At a charge of +1 the state that counts is that search's, with opposed moments and no net spin, and lies 0.05 eV below the state with no net spin from which the search began, which is part of its gain on relaxing.", "With r²SCAN, VASP also relaxed the states that are stable or nearly so in a larger supercell, of 96 atoms whose images lie 13.9 Å apart, and corrected them likewise. That changed their energies by −0.18 eV at 0 and −0.03 eV at −1. DD-RSH-CAM wasn't run in that cell, and its energies at those charges are given the same changes. Any other charge takes the change of the nearest one that was repeated.", "As the Fermi level rises through the gap, the defect's charge goes from 0 to −1. (0/−1) lies 0.29 eV above the valence-band top and 2.08 eV below the conduction-band bottom. No positive state was found to be stable in the gap (though the crossing (+1/0) lies only 0.20 eV inside the valence band).", "Counting from the valence-band top, the study from r²SCAN's energies, in HSE06's gap of 2.3 eV, has (0/−1) at 0.10 eV. That puts (0/−1) 2.16 eV below HSE06's conduction-band bottom.", "At a charge of −1, it has 4 P at 2.42 Å, where Al had 4 P at 2.39 Å. At a charge of 0, with one unpaired electron and 57% of the atoms' spin on six P, it has 4 P at 2.40 to 2.44 Å, where Al had 4 P at 2.39 Å.", "The defect's own relaxation in DD-RSH-CAM gained 0.11 eV at +1, 0.05 eV at 0 and 0.04 eV at −1.", "The following capture's numbers are only for information, and aren't settled, since a carrier has a wide orbital, which so small a cell confines. At a charge of 0 the defect can capture an electron from the conduction-band bottom, which frees 2.08 eV. The atoms then move, by 0.9 amu^½ Å in mass-weighted distance, and give 0.12 eV to phonons, so the emission peaks at 1.96 eV. Of that relaxation, 0.05 eV is the correction for the cell's size, mostly for the ions' polarisation beyond it. The motion and its forces are only those within the cell. They relax too little within the cell for the phonons' energy to be told from noise, but by a classical estimate the band is 0.19 eV wide at half its height at 300 K. As it came, that energy is 37 meV, for a Huang–Rhys factor of 3.4, which is only for information. The two states' parabolas cross 7.8 eV up, which is the classical barrier to capture without light. Any error in DD-RSH-CAM's gap passes into these energies."]}, "run_times": ["HSE06 single point, with a search for lower states, in our DFT code, 2 runs (48 atoms): 45 to 66 s each on 8 vCPUs (AMD EPYC, Intel Xeon).", "HSE06 relaxation, with a search for lower states, in our DFT code, 5 runs (48 atoms): 31 to 814 s each on 8 vCPUs (AMD EPYC, Intel Xeon).", "HSE06 band edges of the host in our DFT code (4 atoms): 3 s on 16 vCPUs (AMD EPYC).", "HSE06 relaxation of the host's own cell in our DFT code (4 atoms): 10 s on 8 vCPUs (Intel Xeon).", "HSE06 band edges of the host in our DFT code (4 atoms): 5 s on 8 vCPUs (AMD EPYC).", "DD-RSH-CAM single point, with a search for lower states, in our DFT code, 2 runs (48 atoms): 85 to 123 s each on 8 vCPUs (AMD EPYC, Intel Xeon).", "DD-RSH-CAM relaxation, with a search for lower states, in our DFT code, 5 runs (48 atoms): 56 to 1,052 s each on 8 vCPUs (AMD EPYC, Intel Xeon).", "DD-RSH-CAM band edges of the host in our DFT code (4 atoms): 5 s on 16 vCPUs (AMD EPYC).", "DD-RSH-CAM relaxation of the host's own cell in our DFT code (4 atoms): 28 s on 8 vCPUs (Intel Xeon).", "DD-RSH-CAM band edges of the host in our DFT code (4 atoms): 12 s on 8 vCPUs (Intel Xeon).", "HSE06 single point of a reference in our DFT code, 2 runs (1 to 2 atoms): 11 to 15 s each on 8 vCPUs (AMD EPYC).", "r²SCAN single point, with a search for lower states, in our DFT code, 3 runs (48 atoms): 45 to 150 s each on 8 vCPUs (Intel Xeon).", "r²SCAN single point of a reference in our DFT code, 2 runs (1 to 2 atoms): 3 to 7 s each on 8 vCPUs (AMD EPYC, Intel Xeon)."]}